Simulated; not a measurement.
{"what": "The passage of one Mo atom through hexagonal bilayer SiO₂ with no defect.", "series": ["Metals through hexagonal bilayer SiO₂ with no defect (the metal changes)", "Mo through openings in hexagonal bilayer SiO₂ (the opening changes)", "Mo through sheets with no defect (the sheet changes)"], "method": "Plane-wave PAW DFT in our DFT code, with a smooth cutoff about 540 eV, Gaussian smearing of 0.01 eV, a dipole correction and a search for lower electronic states at each minimum and top. Structures, and every value that names no other method, are from r²SCAN+rVV10 on Γ alone, at its own lattice constant. The values of HSE06+rVV10, rev-vdW-DF2, RPBE are single points at those structures, and not their own minima or saddles. HSE06's rVV10 has our DFT code's own fitted damping. RPBE has no dispersion. The periodic cell is neutral, with one guest, and the sheet free-standing, with no substrate, metal film or field. Energies are static, with no zero-point or thermal terms, and with collinear spin and no spin–orbit coupling.", "search": "The learned potential PET-MAD-S 1.6 proposed the structures: it dropped the atom on up to ten spots of each face (or of one, where they're alike) and put it at 16 random places in the sheet, all within 3.2 Å of the cell's middle, and relaxed 6 ways through, of which 3 had their minima relaxed in DFT. The minima and tops given here were then relaxed in r²SCAN+rVV10, with every atom free and the cell fixed, the tops by a climbing elastic band. The atom was also dropped on any of the usual sites that those lacked in r²SCAN+rVV10 itself. The path is the lowest over all those hops, which may be joined through copies by symmetry. Hops that looked far lower than the highest weren't climbed. No path was tried on which the atom stays behind in place of one of the sheet's, so a lower route may exist.", "lab_check": "The barriers are unchecked, as we found no measured one for a metal's passage through a known opening. Against related measurements, mostly on supported sheets or bulk crystals, r²SCAN+rVV10 missed two of our marks. Taking a top under the free atom's energy plus 0.3 eV as passable, it gave 4 of 5 reported outcomes (3 of them inferred with DFT's help), but not the only one that was blocked, Au at bilayer silica. For K on graphene it gave a binding 46% (0.46 eV) stronger, and a height just over 7% lower, than those on graphite, against marks of 25% and 7%. It met our marks on 6 bond lengths in graphene's holes (1.2% off on average; 4 are EXAFS fits of N-doped carbon powders) and on adatoms' sites and magnetism (5 of 6 right, but not Co's site).", "known_errors": "The search can miss a lower path or minimum. A second one, with other random starts and twice the effort, moved 5 of 58 random cases' barriers by over 0.1 eV: one down by 0.4 eV (53%), and four up by 8 to 14%. Another learned potential led DFT to a barrier over 0.1 eV lower in 2 of 27 (by 4 to 5%), and to such a deeper minimum in 1 of 28 (by 7% of its binding). Cells about twice as large moved 10 barriers by 0.05 eV on average (1.5% of their mean, but 45% of the smallest), and their binding energies by up to 7%, though the cases that depend most on the k-mesh weren't among them. In 4 cases VASP, on the same structures, differed by up to 0.02 eV in the barrier (at most 8%) and up to 0.13 eV in the binding energy (29% of that one).", "definitions": "A minimum counts if the guest has pulled none of the sheet's atoms from its place, or else only where no other was found. A landing is the lowest such one that an atom dropped from that side relaxed into, which can lie within the sheet, or at which the proposed paths stopped at over 2.6 Å from the middle on that side, if the way from there has the same top. A barrier is the path's top over that landing, so it leaves out the energy to get away again afterwards. The binding energy is the free atom's and the empty sheet's, less that of the deepest minimum that counts, which needn't lie on the path. A height is over the sheet's middle plane, as that lies about the atom. The solid metal is bcc Mo.", "empty_sheet": {"cell": "Si28O56", "unstrained_lattice_constant_A": 5.262, "faces_are_alike": true, "widest_straight_channel_radius_to_the_nuclei_A": 2.62, "cell_moment_muB": {"r²SCAN+rVV10": 0.0, "HSE06+rVV10": 0.0, "rev-vdW-DF2": 0.0, "RPBE": 0.0}, "highest_filled_and_lowest_empty_level_from_the_upper_vacuum_eV": {"r²SCAN+rVV10": [-8.43, -2.34], "HSE06+rVV10": [-9.31, -2.25]}}, "free_atom_moment_muB": {"r²SCAN+rVV10": 6.0, "HSE06+rVV10": 6.0, "rev-vdW-DF2": 6.0, "RPBE": 6.0}, "energies": {"barrier_from_above_eV": {"r²SCAN+rVV10": 1.25, "HSE06+rVV10": 1.19, "rev-vdW-DF2": 1.15, "RPBE": 1.7}, "binding_energy_eV": {"r²SCAN+rVV10": 0.2, "HSE06+rVV10": 0.16, "rev-vdW-DF2": 0.18, "RPBE": -0.17}, "top_over_the_free_atom_eV": {"r²SCAN+rVV10": 1.06, "HSE06+rVV10": 1.04, "rev-vdW-DF2": 0.97, "RPBE": 1.87}, "deepest_minimum_over_the_solid_metal_eV": {"r²SCAN+rVV10": 5.8}, "top_over_the_solid_metal_eV": {"r²SCAN+rVV10": 7.05}}, "agreement": {"barrier_from_above": "The 4 functionals span 0.55 eV (44% of r²SCAN+rVV10's value), and agree on the sign.", "binding_energy": "The 4 functionals span 0.37 eV (185% of r²SCAN+rVV10's value), and differ in sign.", "top_over_the_free_atom": "The 4 functionals span 0.90 eV (85% of r²SCAN+rVV10's value), and agree on the sign."}, "rates": {"about": "log₁₀ of the passages a second of an atom at the upper landing, by Arrhenius's law with an assumed, and not calculated, attempt frequency of 10¹³ per second. It leaves out getting away on the far side, and the atom's leaving by easier ways.", "at_100_C": {"r²SCAN+rVV10": -3.9, "HSE06+rVV10": -3.1, "rev-vdW-DF2": -2.5, "RPBE": -10.0, "spread_in_decades": 7.4}, "at_400_C": {"r²SCAN+rVV10": 3.6, "HSE06+rVV10": 4.1, "rev-vdW-DF2": 4.4, "RPBE": 0.3, "spread_in_decades": 4.1}}, "landing_from_above": {"height_A": 4.67, "nearest_neighbours_A": {"O": [3.63, 3.63, 3.65, 3.65, 3.65, 3.65], "Si": [4.31, 4.31, 4.31, 4.31, 4.32, 4.32]}, "guest_hirshfeld_moment_muB": 5.77, "guest_bader_charge_e": 0.08, "largest_move_of_a_sheet_atom_A": 0.0, "cell_moment_muB": {"r²SCAN+rVV10": 6.0, "HSE06+rVV10": 6.0, "rev-vdW-DF2": 6.0, "RPBE": 6.0}, "highest_filled_and_lowest_empty_level_from_the_upper_vacuum_eV": {"r²SCAN+rVV10": [-4.7, -2.52], "HSE06+rVV10": [-4.65, -2.45]}}, "top_of_the_path": {"height_A": 2.3, "nearest_neighbours_A": {"O": [2.74, 2.74, 2.74, 2.74, 2.75, 2.75], "Si": [3.15, 3.15, 3.15, 3.15, 3.15, 3.15]}, "guest_hirshfeld_moment_muB": 4.84, "guest_bader_charge_e": 0.36, "largest_move_of_a_sheet_atom_A": 0.12, "cell_moment_muB": {"r²SCAN+rVV10": 6.0, "HSE06+rVV10": 6.0, "rev-vdW-DF2": 6.0, "RPBE": 6.0}, "highest_filled_and_lowest_empty_level_from_the_upper_vacuum_eV": {"r²SCAN+rVV10": [-3.4, -2.42], "HSE06+rVV10": [-3.67, -2.4]}, "energy_of_bending_the_sheet_alone_eV": 0.29}, "path": {"about": "From above to below, in r²SCAN+rVV10. Energies count from the landing from above, and the images' include the smearing's entropy.", "steps": [{"minimum_eV": 0.0, "height_A": 4.67, "nearest_neighbours_A": {"O": [3.63, 3.63, 3.65, 3.65, 3.65, 3.65], "Si": [4.31, 4.31, 4.31, 4.31, 4.32, 4.32]}}, {"hop": "climbed", "top_eV": 1.25, "images_height_A": [4.67, 3.9, 3.13, 2.93, 2.3, 1.71, 0.68, 0.13, 0.0], "images_eV": [0.0, 0.1, 0.59, 0.8, 1.25, 1.02, 0.53, 0.37, 0.36], "images_cell_moment_muB": [6.0, 6.0, 6.0, 6.0, 6.0, 6.0, 6.0, 6.0, 6.0]}, {"minimum_eV": 0.36, "height_A": 0.0, "nearest_neighbours_A": {"O": [3.12, 3.12, 3.12, 3.12, 3.12, 3.12], "Si": [3.45, 3.45, 3.45, 3.45, 3.45, 3.45]}}, {"hop": "climbed", "top_eV": 1.25, "images_height_A": [0.0, -0.49, -1.12, -1.76, -2.3, -2.9, -3.45, -4.14, -4.67], "images_eV": [0.36, 0.45, 0.75, 1.05, 1.25, 0.84, 0.32, 0.04, 0.0], "images_cell_moment_muB": [6.0, 6.0, 6.0, 6.0, 6.0, 6.0, 6.0, 6.0, 6.0]}, {"minimum_eV": 0.0, "height_A": -4.67, "nearest_neighbours_A": {"O": [3.63, 3.63, 3.65, 3.65, 3.65, 3.65], "Si": [4.31, 4.31, 4.31, 4.31, 4.32, 4.32]}}], "higher_paths_tops_eV": [1.72]}, "structures": {"about": "Cartesian positions in Å, from r²SCAN+rVV10, of the guest and of 24 of the sheet's atoms about its way.", "cell": [[13.155, 4.557, 0.0], [-10.524, 9.114, 0.0], [0.0, 0.0, 18.0]], "empty": ["Si 0.00 3.04 1.61", "O 0.00 3.04 0.00", "Si 0.00 3.04 -1.61", "O 2.63 1.52 0.00", "O 1.32 2.29 2.15", "O 1.31 2.26 -2.15", "O 2.62 0.00 2.15", "O 2.65 0.00 -2.15", "O -1.31 2.27 2.15", "O -1.32 2.29 -2.15", "Si -2.63 -1.52 1.61", "O -2.63 -1.52 0.00", "Si -2.63 -1.52 -1.61", "Si 0.00 -3.04 1.61", "O 0.00 -3.04 0.00", "Si 0.00 -3.04 -1.61", "O -1.31 -2.27 2.15", "O -1.32 -2.29 -2.15", "Si -2.63 1.52 1.61", "Si -2.63 1.52 -1.61", "O -2.64 0.00 2.15", "O -2.62 0.00 -2.15", "O 1.32 -2.29 2.15", "O 1.31 -2.26 -2.15"], "landing_from_above": ["Mo -0.01 0.00 4.67", "Si 0.00 3.04 1.61", "O 0.00 3.04 0.00", "Si 0.00 3.04 -1.61", "O 2.63 1.52 0.00", "O 1.32 2.29 2.15", "O 1.31 2.27 -2.15", "O 2.62 0.00 2.15", "O 2.65 0.00 -2.15", "O -1.31 2.27 2.15", "O -1.32 2.29 -2.15", "Si -2.63 -1.52 1.61", "O -2.63 -1.52 0.00", "Si -2.63 -1.52 -1.61", "Si 0.00 -3.04 1.61", "O 0.00 -3.04 0.00", "Si 0.00 -3.04 -1.61", "O -1.31 -2.27 2.15", "O -1.32 -2.29 -2.15", "Si -2.63 1.52 1.61", "Si -2.63 1.52 -1.61", "O -2.64 0.00 2.15", "O -2.62 0.00 -2.15", "O 1.32 -2.29 2.15", "O 1.31 -2.27 -2.15"], "top_of_the_path": ["Mo 0.00 0.00 2.31", "Si -0.01 3.07 1.61", "O -0.01 3.06 0.01", "Si 0.00 3.04 -1.61", "O 2.65 1.54 0.01", "O 1.36 2.38 2.17", "O 1.31 2.28 -2.14", "O 2.74 0.01 2.17", "O 2.63 0.00 -2.14", "O -1.38 2.37 2.17", "O -1.32 2.28 -2.14", "Si -2.65 -1.54 1.61", "O -2.65 -1.54 0.01", "Si -2.63 -1.52 -1.61", "Si 0.01 -3.07 1.61", "O 0.01 -3.06 0.01", "Si 0.00 -3.04 -1.61", "O -1.36 -2.38 2.17", "O -1.31 -2.28 -2.14", "Si -2.66 1.52 1.61", "Si -2.64 1.52 -1.61", "O -2.74 -0.01 2.17", "O -2.63 0.00 -2.14", "O 1.38 -2.37 2.17", "O 1.32 -2.28 -2.14"]}, "run_times": ["relaxation with r²SCAN+rVV10 in our DFT code (12 atoms): 12 s on 8 vCPUs (AMD EPYC).", "starting structures, relaxed by the learned potential PET-MAD-S 1.6 (84 atoms): 62 s on 4 vCPUs (AMD EPYC).", "r²SCAN+rVV10 relaxations in our DFT code, with searches for lower electronic states, 7 runs (84 to 85 atoms): 29 to 294 s each on 16 vCPUs (AMD EPYC).", "a search for resting places and paths, by the learned potential PET-MAD-S 1.6 (85 atoms): 898 s on 8 vCPUs (Intel Xeon).", "r²SCAN+rVV10 climbing elastic band in our DFT code, with a search for lower electronic states at its top, 8 runs (85 atoms): 404 to 585 s each on 16 vCPUs (AMD EPYC).", "single points in our DFT code, with searches for lower electronic states, by r²SCAN+rVV10, rev-vdW-DF2, RPBE, 4 runs (1 to 85 atoms): 38 to 112 s each on 16 vCPUs (AMD EPYC).", "HSE06+rVV10 single point in our DFT code, started from r²SCAN+rVV10's, with searches for lower electronic states, 4 runs (1 to 85 atoms): 14 to 37 s each on one H200.", "single points in our DFT code, with searches for lower electronic states, by r²SCAN+rVV10 (84 atoms): 23 s on 16 vCPUs (AMD EPYC).", "r²SCAN+rVV10 relaxation of the solid metal in our DFT code (1 atoms): 10 s on 8 vCPUs (AMD EPYC)."]}